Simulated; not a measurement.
{"formula": "Ag3TaSe2S2", "space_group": "Cmm2", "property": "band gap", "method": {"name": "HSE06, without phonons or spin–orbit coupling, but for the values that name the coupling", "program": "our DFT code", "known_error": "In our tests on nine compounds of Cu with an early transition metal, HSE06 was usually too wide, by 0.3 eV on average, and in two such oxides of Ag it was within 0.25."}, "notes": ["The change that spin–orbit coupling makes to the gap is from HSE06 made self-consistent with it.", "Coordinates of k are in the reciprocal axes of the conventional cell."], "values": {"band_gap_eV": 2.56, "gap_type": "indirect", "valence_top_at": "zone-boundary point k = (0, 1, 0.5)", "conduction_bottom_at": "Γ", "least_direct_gap_eV": 3.06, "least_direct_gap_at": "zone-boundary point k = (0, 1, 0.5)", "band_gap_with_spin_orbit_eV": 2.54, "least_direct_gap_with_spin_orbit_eV": 3.02}, "structure": {"cell": {"a": 8.367, "b": 8.825, "c": 6.077}, "sites": [["Ag", "2a", 0, 0, 0], ["Ag", "4c", 0.25, 0.25, 0.4994], ["Ta", "2a", 0, 0, 0.5006], ["Se", "4d", 0.2437, 0, 0.7333], ["S", "4e", 0, 0.2138, 0.2773]], "relaxed_in": "r²SCAN+rVV10", "starting_structure": "a guess, made by putting other elements into another crystal's structure, and relaxing or resizing it with learned potentials"}, "ground_state": {"method": "r²SCAN+rVV10", "program": "our DFT code", "energy_above_hull_meV_per_atom": 53, "band_gap_eV": 1.88, "band_gap_with_spin_orbit_eV": 1.87, "magnetic_order": "none"}, "repeats": [{"of": "relaxation and ground state", "report": ["VASP relaxed Ag₃TaSe₂S₂ again in r²SCAN+rVV10, from our DFT code's structure but with its own starting spins, with VASP's own PAW files and energies of the elements. Our DFT code's values are in brackets.", "It has space group Cmm2, with a = 8.370 Å (8.367 Å), b = 8.827 Å (8.825 Å), c = 6.079 Å (6.077 Å), and no atom shifted by more than 0.002 Å within the cell.", "Formation energy: −0.475 eV per atom (−0.474).", "Volume: 28.07 Å³ per atom (28.04).", "Gap in HSE06: 2.57 eV (2.56).", "Gap in r²SCAN+rVV10: 1.87 eV (1.88).", "For the gap, VASP ran HSE06 on a coarse k-mesh. Its gap is corrected by the change in our DFT code's from that mesh to the ground state's, which is under 0.01 eV."], "run_times": {"this_calculation": ["The learned potential PET-OMat, finite-difference Hessian to precondition DFT's relaxation (8 atoms): 10 s on 4 vCPUs (AMD EPYC).", "Our DFT code, HSE06 single point with band energies (8 atoms, 3×3×3 k-mesh, bands at 2 k-points): 12 s on 16 vCPUs (AMD EPYC)."]}}], "run_times": {"this_property": ["Our DFT code, HSE06 single point with band energies, 2 runs (8 atoms): 16 s (3×3×3 k-mesh, bands at 1 k-point) and 22 s (54 k-points, bands at 6 k-points) on 16 vCPUs (AMD EPYC).", "Our DFT code, HSE06+SOC single point with band energies (8 atoms, 3×3×3 k-mesh, bands at 1 k-point): 96 s on 16 vCPUs (AMD EPYC).", "Together these used 36 vCPU-minutes."]}}